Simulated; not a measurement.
{"formula": "CaRh6Si3As", "space_group": "P-6m2", "property": "orbital make-up of the electronic states", "method": {"name": "r²SCAN, with Löwdin's projections of the states", "program": "our DFT code", "known_error": "In our tests on 61 crystals, our DFT code and VASP agreed within 0.05 eV on a centre and 1 point on a share nine times in ten, but another choice of orbitals often changes a share by 10 to 60% of itself, and typically moves a centre by 0.1 eV, or by 0.3 for an early metal's d and 0.7 for a metal's p."}, "notes": ["Our DFT code projects the states on free atoms' orbitals, made orthogonal by Löwdin's method, and our own script averages over energy, so counts and shares are approximate.", "A shell's centre is the mean energy of the middle 80% of its filled states, over all its element's atoms, and its marks are the means around their 10% and 90% points. Its count includes its share of the bonds, so a formally empty shell has one too.", "Energies are from the Fermi level, and states are counted down to −12 eV, or −17 for Si 3p, As 4s and As 4p. A shell may have gaps between its marks, so its centre is a mean and needn't be a level. Weight in a distant band can pull a mark far out, and the centre too.", "Densities of states are of both spins, and are converged to about 5%, except beside narrow peaks and in dips. Those at the Fermi level are averaged over about 0.1 eV, so beside a steep edge they take in its tail.", "The rest of the states lies in shells that aren't named, such as most elements' outer s, or in no orbital, as between the atoms. Most metals' empty p shells aren't projected on, so their neighbours' counts and shares take in part of that weight.", "The empty d shell of Ca is projected on for the shares, and not for the counts.", "The d shell of Ca is wide enough to take in part of the neighbours' states, so its weight at the Fermi level can be too high."], "values": {"filled_shells": {"Rh 4d": {"electrons_per_atom": 8.4, "centre_eV": -2.91, "lower_mark_eV": -5.5, "upper_mark_eV": -1.1}, "Si 3p": {"electrons_per_atom": 2.7, "centre_eV": -4.1, "lower_mark_eV": -6.9, "upper_mark_eV": -1.3}, "As 4s": {"electrons_per_atom": 1.5, "centre_eV": -12.89, "lower_mark_eV": -13.4, "upper_mark_eV": -6.2}, "As 4p": {"electrons_per_atom": 3.3, "centre_eV": -5.69, "lower_mark_eV": -6.8, "upper_mark_eV": -2.3}}, "states_at_the_fermi_level_per_eV_per_atom": 0.33, "mean_states_per_eV_per_atom_in_ranges_from_the_fermi_level": {"−1.5 to 0 eV": 0.68, "−0.3 to 0 eV": 0.36, "0 to 0.3 eV": 0.29, "0 to 1.5 eV": 0.35}, "shares_at_the_fermi_level_percent": {"Rh 4d": 64, "Si 3p": 14, "Ca 3d": 5, "As 4p": 4, "As 4s": 2, "the rest": 10}, "states_at_the_fermi_level_per_eV_per_atom_of_its_element": {"Ca 3d": 0.2, "Rh 4d": 0.39, "Si 3p": 0.17, "As 4s": 0.088, "As 4p": 0.15}}, "structure": {"cell": {"a": 7.029, "c": 3.78}, "sites": [["Ca", "1a", 0, 0, 0], ["Rh", "3j", 0.5345, 0.4655, 0], ["Rh", "3k", 0.1958, 0.8042, 0.5], ["Si", "3k", 0.8002, 0.1998, 0.5], ["As", "1c", "1/3", "2/3", 0]], "relaxed_in": "r²SCAN", "starting_structure": "a calculated one, made by putting other elements into a structure from the Materials Project or the Crystallography Open Database and relaxing it with the learned potential PET-OMat"}, "ground_state": {"method": "r²SCAN", "program": "our DFT code", "energy_above_hull_meV_per_atom": 57, "magnetic_order": "none"}, "notes_on_the_results": {"notes": ["Within 1.5 eV of the Fermi level the density of states, per eV and atom and averaged over about 0.1 eV, is highest (1.74) at the lower end of that range. Within 1.5 eV of the Fermi level it is lowest (0.26) at +1.00 eV."]}, "run_times": {"this_property": ["Our DFT code, r²SCAN single point with density of states, 2 runs (11 atoms, 324 k-points, 2,057-point k-mesh for the density of states): 22 to 23 s each on 16 vCPUs (AMD EPYC).", "Of these, the runs added for the analysis of the shells (methods run: r²SCAN) used 5.9 vCPU-minutes.", "Of these, the runs added for the analysis of the Fermi level (methods run: r²SCAN) used 6.1 vCPU-minutes.", "A calculation may also rest on runs that weren't added for it."]}}